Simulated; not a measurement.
{"formula": "TiFeSb", "space_group": "F-43m", "property": "phonon spectrum", "method": {"name": "harmonic phonons by finite displacements in r²SCAN", "program": "The DFT code for the forces and phonopy 4.13 for the interpolation, with our own scripts for the force constants and sums", "known_error": "In our tests on crystals that r²SCAN makes magnetic metals, the highest optical frequency at Γ, without any longitudinal shift, was typically 4% from the measured one and at worst 19% (12 crystals), but it gave a stable ferromagnet (hcp Co) a large imaginary mode in two programs."}, "notes": ["The force constants are from frozen waves at 6 distinct wavevectors, on a superlattice that is at least 11 Å across.", "The electrons are smeared by 0.15 eV, which weakens any anomaly that comes from the Fermi surface.", "The sums over the modes are given whether or not the crystal survives to each temperature, and leave out anharmonicity, thermal expansion, the electrons' part and the spins' part.", "The forces are those of its calculated ferrimagnetic order at 0 K.", "The k-points can move a metal's low modes far: in our tests a denser mesh raised one by half in one metal, and made a large imaginary one real in another.", "An instability that the Fermi surface causes between the calculated wavevectors could be missed, as could a weak one to a uniform strain.", "The Debye temperature is that of a Debye spectrum with the same mean frequency, and can lie far from the usual one, which rests on the sound waves.", "The dispersion's lines are in the reciprocal axes of the conventional cell, and run from Γ up to the wave that doubles the primitive cell. A point with * is interpolated, which is least sure for the lowest branches, and can make a real mode imaginary.", "The values leave out spin–orbit coupling.", "The remaining notes are on the crystal's structure and ground state.", "r²SCAN puts the magnetic metals Cr, Fe and Co too low in energy beside many of their compounds, so one that has been made can seem unstable, most of all where that element is among its competing phases.", "r²SCAN can give a metal moments that are too large, or that the real one lacks, and can choose the wrong order."], "structure": {"cell": {"a": 5.997}, "sites": [["Ti", "4a", 0, 0, 0], ["Fe", "4c", 0.25, 0.25, 0.25], ["Sb", "4b", 0.5, 0.5, 0.5]], "relaxed_in": "r²SCAN", "starting_structure": "a calculated one from the Materials Project"}, "values": {"has_imaginary_modes": false, "highest_frequency_cm-1": 261, "optical_frequencies_at_gamma_cm-1": [210, 210, 210, 261, 261, 261], "frequencies_at_zone_boundary_cm-1": {"L": [103, 103, 148, 182, 189, 189, 250, 254, 254], "X": [118, 118, 119, 185, 186, 186, 249, 252, 252]}, "dispersion_cm-1": {"(ζ, 0, 0)": {"ζ = 0": [0, 0, 0, 210, 210, 210, 261, 261, 261], "ζ = 1/4*": [43, 43, 69, 205, 209, 209, 256, 258, 258], "ζ = 1/2": [79, 79, 128, 184, 204, 204, 249, 253, 253], "ζ = 3/4*": [106, 106, 141, 173, 193, 193, 248, 251, 251], "ζ = 1": [118, 118, 119, 185, 186, 186, 249, 252, 252]}, "(ζ, ζ, 0)": {"ζ = 0": [0, 0, 0, 210, 210, 210, 261, 261, 261], "ζ = 1/4*": [58, 60, 92, 202, 206, 208, 253, 256, 256], "ζ = 1/2": [105, 105, 140, 180, 190, 199, 246, 249, 251], "ζ = 3/4*": [122, 124, 130, 181, 185, 192, 237, 249, 252], "ζ = 1": [118, 118, 119, 185, 186, 186, 249, 252, 252]}, "(ζ, ζ, ζ)": {"ζ = 0": [0, 0, 0, 210, 210, 210, 261, 261, 261], "ζ = 1/8*": [37, 37, 60, 208, 209, 209, 257, 259, 259], "ζ = 1/4*": [69, 69, 107, 200, 204, 204, 251, 255, 255], "ζ = 3/8*": [93, 93, 136, 189, 195, 195, 249, 254, 254], "ζ = 1/2": [103, 103, 148, 182, 189, 189, 250, 254, 254]}}, "density_of_states": {"bin_width_cm-1": 20, "percent_of_modes": [0, 0, 1, 2, 5, 12, 9, 5, 6, 22, 6, 2, 31, 0]}, "mean_frequency_cm-1": 184, "mean_frequency_by_element_cm-1": {"Ti": 190, "Fe": 218, "Sb": 144}, "debye_temperature_of_the_mean_frequency_K": 353, "widest_gap_cm-1": 25, "branch_groups": [{"branches": 3, "range_cm-1": [0, 149], "kinetic_energy_percent": {"Sb": 71, "Fe": 16, "Ti": 13}}, {"branches": 3, "range_cm-1": [167, 210], "kinetic_energy_percent": {"Ti": 69, "Sb": 18, "Fe": 14}}, {"branches": 3, "range_cm-1": [235, 261], "kinetic_energy_percent": {"Fe": 71, "Ti": 18, "Sb": 11}}], "zero_point_energy_meV_per_atom": 34.2, "vibrational_free_energy_meV_per_atom": {"50 K": 34, "100 K": 31, "200 K": 15, "298 K": -11, "600 K": -135, "1000 K": -359}, "vibrational_entropy_J_per_K_mol_atoms": {"50 K": 2.0, "100 K": 8.7, "200 K": 21.4, "298 K": 30.3, "600 K": 47.1, "1000 K": 59.7}, "isochoric_heat_capacity_J_per_K_mol_atoms": {"50 K": 5.2, "100 K": 14.4, "200 K": 21.4, "298 K": 23.2, "600 K": 24.5, "1000 K": 24.8}, "isochoric_specific_heat_at_298_K_J_per_g_K": 0.309, "mean_on_site_force_constant_N_per_m": {"Ti": 106, "Fe": 166, "Sb": 167}, "rms_displacement_along_one_axis_at_298_K_Å": {"Ti": 0.077, "Fe": 0.069, "Sb": 0.068}, "rms_displacement_along_one_axis_at_0_K_Å": {"Ti": 0.045, "Fe": 0.04, "Sb": 0.033}}, "ground_state": {"method": "r²SCAN", "program": "dft", "energy_above_hull_meV_per_atom": 22, "magnetic_order": "ferrimagnetic"}, "notes_on_the_results": {"notes": ["The zone's boundary is listed only where a wave doubles the cell. The softest mode there has 65% of its kinetic energy on Sb and 27% on Fe, and moves the atoms mostly across the wavevector."]}, "run_times": {"this_property": ["r²SCAN single point (3 atoms, 3,456 k-points, spin-polarised): 16 s on 4 vCPUs (AMD EPYC).", "r²SCAN single point, 14 runs (spin-polarised): from 30 s (3 atoms, 3,456 k-points) to 3.6 min (12 atoms, 864 k-points) on 16 vCPUs (AMD EPYC), summing to 25 min.", "phonopy, phonon spectrum and thermal properties from given force constants (3 atoms): 1 s on 4 vCPUs (AMD EPYC).", "phonopy, phonon density of states from given force constants (3 atoms): 2 s on 4 vCPUs (AMD EPYC).", "phonopy, phonon dispersion from given force constants (3 atoms): 2 s on 4 vCPUs (AMD EPYC).", "Together these used 6.8 vCPU-hours."]}}